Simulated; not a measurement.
{"formula": "Bi3GeS6", "space_group": "Cmc2_1", "property": "surface energy and work function", "of": {"face": "(0 1 0)", "terminations": ["Ge, with S at 0.29 Å beneath it as cut", "3 Bi, with S at 0.72 Å beneath it as cut"]}, "method": {"name": "r²SCAN+rVV10 on a slab", "program": "dft", "known_error": "In our r²SCAN tests, work functions were 0.2 eV too low on average and up to 0.7 (37 faces of 16 crystals), and five elements' mean surface energies within 21% of measurement; compounds' are untested."}, "notes": ["The surface stress is rough: in our test on one face of a metal, it went from 0.8 to 1.9 N/m with the mesh and the thickness.", "The cut breaks 12.4 Bi–S (2.78 to 3.15 Å) and 1.4 Ge–S (2.25 Å) bonds per nm², for the two new faces together.", "The slab's two sides differ, so its energy and stress are their means, and any pair of numbers is in the order of the terminations.", "The slab is bare and stoichiometric. A learned potential (PET-OMat) chose its cut and starting positions, from which r²SCAN+rVV10 relaxed it, with its middle held. A reconstruction may have been missed, and no other thickness was tried.", "The values leave out spin–orbit coupling."], "caution": "Some of these results are doubtful; see the notes after them.", "structure": {"cell": {"a": 11.039, "b": 13.769, "c": 6.585}, "sites": [["Bi", "4a", 0, 0.0979, 0], ["Bi", "8b", 0.1899, 0.4015, 0.0933], ["Ge", "4a", 0, 0.3005, 0.626], ["S", "4a", 0, 0.279, 0.2929], ["S", "4a", 0, 0.4538, 0.7447], ["S", "8b", 0.1603, 0.0275, 0.3008], ["S", "8b", 0.1632, 0.2348, 0.7847]], "relaxed_in": "r²SCAN+rVV10", "starting_structure": "a calculated one from the Alexandria database", "slab": {"atoms": 40, "thickness_A": 13.8, "surface_cell": {"a": 6.58, "b": 11.04, "gamma": 90.0}}}, "values": {"mean_surface_energy_J_per_m2": 0.27, "work_function_eV": null, "mean_tensile_surface_stress_averaged_over_directions_N_per_m": 0.3, "outer_atoms_move_out_from_slab_middle_A": [{"Ge": -0.72}, {"Bi": {"least": -0.71, "greatest": -0.19}}]}, "ground_state": {"method": "r²SCAN+rVV10", "program": "dft", "energy_above_hull_meV_per_atom": 100, "magnetic_order": "none"}, "notes_on_the_results": {"notes": ["The crystal has next to no gap, but the slab has one of 0.72 eV, and its Fermi level is taken at the middle of that. So its levels are unreliable, and aren't given as values.", "Relaxing forms new Bi–Bi bonds of 2.99 Å.", "The atoms of so soft a crystal can stay where the learned potential left them, with forces under the limit, so the outer atoms' moves are unsure.", "Another cut of this face gives 0.39 J/m², as the mean of its two sides.", "The remaining notes are on the crystal's structure and ground state.", "Spin–orbit coupling takes the ground state's density of states at the Fermi level from 0.42 to 0.27 per eV per atom."]}, "run_times": {"this_property": ["The learned potential PET-OMat, first guess at the structure, which DFT may not use (20 atoms): 10 s on 4 vCPUs (Intel Xeon).", "The learned potential PET-OMat, screening and relaxations of candidate slabs, 3 runs (at most 112 atoms): from 69 s (1 face) to 5.2 min (13 faces) on 16 vCPUs, summing to 9.8 min.", "r²SCAN+rVV10 relaxation in a fixed cell (60 atoms, 18 k-points, cell with vacuum, 13 steps): 3.6 min on 16 vCPUs (Intel Xeon 6975P-C).", "r²SCAN+rVV10 single point (60 atoms, 36 k-points, cell with vacuum): 2.5 min on 16 vCPUs (AMD EPYC).", "r²SCAN+rVV10 single point (20 atoms, 576 k-points): 2.5 min on 4 vCPUs (AMD EPYC 9R45).", "r²SCAN+rVV10 relaxation in a fixed cell, 4 runs (40 atoms, cell with vacuum): from 96 s (24 k-points, 9 steps) to 2.7 min (30 k-points, 17 steps) on 16 vCPUs (AMD EPYC), summing to 8.5 min.", "r²SCAN+rVV10 single point, 6 runs: from 37 s (20 atoms, 450 k-points) to 62 s (40 atoms, 45 k-points, cell with vacuum) on 16 vCPUs (AMD EPYC), summing to 5.5 min.", "r²SCAN+rVV10 single point with band energies, 2 runs (40 atoms, cell with vacuum): 70 s (45 k-points, bands at 14 k-points) and 85 s (63 k-points, bands at 16 k-points) on 16 vCPUs (AMD EPYC).", "Together these used 8.9 vCPU-hours.", "These runs were for 5 cuts of its faces together."]}}